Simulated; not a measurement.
{"formula": "CaMg9Au2", "space_group": "I4_1/amd", "property": "orbital make-up of the electronic states", "method": {"name": "r²SCAN, with Löwdin's projections of the states", "program": "our DFT code", "known_error": "In our tests on 61 crystals, our DFT code and VASP agreed within 0.05 eV on a centre and 1 point on a share nine times in ten, but another choice of orbitals often changes a share by 10 to 60% of itself, and typically moves a centre by 0.1 eV, or by 0.3 for an early metal's d and 0.7 for a metal's p."}, "notes": ["Our DFT code projects the states on free atoms' orbitals, made orthogonal by Löwdin's method, and our own script averages over energy, so counts and shares are approximate.", "A shell's centre is the mean energy of the middle 80% of its filled states, over all its element's atoms, and its marks are the means around their 10% and 90% points. Its count includes its share of the bonds, so a formally empty shell has one too.", "Energies are from the Fermi level, and states are counted down to −12 eV. A shell may have gaps between its marks, so its centre is a mean and needn't be a level. Weight in a distant band can pull a mark far out, and the centre too.", "Densities of states are of both spins, and are converged to about 5%, except beside narrow peaks and in dips. Those at the Fermi level are averaged over about 0.1 eV, so beside a steep edge they take in its tail.", "The empty d shell of Ca is projected on for the shares, and not for the counts.", "The d shell of Ca is wide enough to take in part of the neighbours' states, so its weight at the Fermi level can be too high.", "These states are calculated without spin–orbit coupling, which would split Au 5d."], "caution": "Some of these results are doubtful; see the notes after them.", "values": {"filled_shells": {"Au 5d": {"electrons_per_atom": 9.8, "centre_eV": -5.03, "lower_mark_eV": -5.4, "upper_mark_eV": -4.4}}, "states_at_the_fermi_level_per_eV_per_atom": 0.45, "mean_states_per_eV_per_atom_in_ranges_from_the_fermi_level": {"−1.5 to 0 eV": 0.41, "−0.3 to 0 eV": 0.51, "0 to 0.3 eV": 0.34, "0 to 1.5 eV": 0.35}, "shares_at_the_fermi_level_percent": {"Ca 3d": 17, "Au 5d": 1, "the rest": 82}, "states_at_the_fermi_level_per_eV_per_atom_of_its_element": {"Ca 3d": 0.91, "Au 5d": 0.04}}, "structure": {"origin_choice": 2, "cell": {"a": 11.881, "c": 7.577}, "sites": [["Ca", "4a", 0, 0.75, 0.125], ["Mg", "4b", 0, 0.25, 0.375], ["Mg", "32i", 0.1228, 0.0514, 0.1888], ["Au", "8d", 0, 0, 0.5]], "relaxed_in": "r²SCAN", "starting_structure": "a calculated one from the Alexandria database"}, "ground_state": {"method": "r²SCAN", "program": "our DFT code", "energy_above_hull_meV_per_atom": 40, "magnetic_order": "none"}, "notes_on_the_results": {"notes": ["Within 1.5 eV of the Fermi level the density of states, per eV and atom and averaged over about 0.1 eV, is highest (0.51) at −0.25 eV. Within 1.5 eV of the Fermi level it is lowest (0.28) at +0.45 eV.", "The rest of the states lies in shells that aren't named, such as most elements' outer s, or in no orbital, as between the atoms. At the Fermi level it is so large that the named shells are a poor description. Most metals' empty p shells aren't projected on, so their neighbours' counts and shares take in part of that weight."]}, "run_times": {"this_property": ["Our DFT code, r²SCAN single point with density of states, 2 runs (24 atoms, 6×6×6 k-mesh, 11×11×11 k-mesh for the density of states): 98 s to 1.7 min each on 16 vCPUs (Intel Xeon).", "Of these, the runs added for the analysis of the shells (methods run: r²SCAN) used 28 vCPU-minutes.", "Of these, the runs added for the analysis of the Fermi level (methods run: r²SCAN) used 26 vCPU-minutes.", "A calculation may also rest on runs that weren't added for it."]}}